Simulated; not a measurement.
{"formula": "Cu5ZnP", "space_group": "P4/mmm", "property": "electric field gradients and quadrupole couplings", "method": {"name": "r²SCAN", "program": "dft", "known_error": "In our tests on 74 crystals, 83 quadrupole couplings of various elements lay typically 10% from the measured ones, and within 25% four times in five, though small ones can be far off."}, "notes": ["The gradients are for atoms at rest. Vzz is the tensor's principal value of largest size. A coupling is the size of eQVzz/h, for the isotope's tabulated quadrupole moment Q (Stone, IAEA, INDC(NDS)-0833, 2021). A site's number counts its element's sites in the structure's order."], "caution": "Some of these results are doubtful; see the notes after them.", "values": {"sites": {"Cu1": {"Vzz_1e21_V_per_m2": 0.65, "asymmetry": 0.0, "Vzz_axis": "along c", "isotope": "63Cu", "quadrupole_coupling_size_MHz": 3.45, "highest_NQR_line_MHz": 1.72}, "Cu2": {"Vzz_1e21_V_per_m2": -0.7, "asymmetry": 0.76, "Vzz_axis": "at right angles to c", "isotope": "63Cu", "quadrupole_coupling_size_MHz": 3.75, "highest_NQR_line_MHz": 2.05}, "Zn": {"Vzz_1e21_V_per_m2": -1.76, "asymmetry": 0.0, "isotope": "67Zn", "quadrupole_coupling_size_MHz": 5.18, "highest_NQR_line_MHz": 1.55}, "P": {"Vzz_1e21_V_per_m2": 5.58, "asymmetry": 0.0}}}, "structure": {"cell": {"a": 3.783, "c": 6.147}, "sites": [["Cu", "1a", 0, 0, 0], ["Cu", "4i", 0, 0.5, 0.281], ["Zn", "1c", 0.5, 0.5, 0], ["P", "1b", 0, 0, 0.5]], "relaxed_in": "r²SCAN", "starting_structure": "a calculated one from the Alexandria database"}, "ground_state": {"method": "r²SCAN", "program": "dft", "energy_above_hull_meV_per_atom": 41, "magnetic_order": "none"}, "notes_on_the_results": {"notes": ["At Cu1, a coarser mesh of k-points changes the gradient by 8%.", "At Cu2, a coarser mesh of k-points changes the gradient by 8%.", "By Löwdin's projections, Cu1's d orbitals hold 9.79 electrons, and dxy + dx²−y² − (dxz + dyz)/2 − dz² is 0.00, with z along the axis of Vzz; Cu2's d orbitals hold 9.76 electrons, and dxy + dx²−y² − (dxz + dyz)/2 − dz² is +0.06, with z along the axis of Vzz. These counts move charge from anions to cations, so they compare only between sites with like neighbours, and to about 0.03 electron. A positive imbalance makes Vzz more positive, but uneven p orbitals, which aren't counted, often outweigh it.", "At Zn and P, a coarser mesh of k-points may change the gradient by up to a quarter, or by 0.04 × 10²¹ V/m² where it is small."]}, "run_times": {"this_property": ["r²SCAN single point with electric field gradients (7 atoms, 4,356 k-points): 13 s on 16 vCPUs (AMD EPYC).", "r²SCAN single point with electric field gradients (7 atoms, 2,016 k-points): 21 s on 4 vCPUs (AMD EPYC).", "r²SCAN single point (7 atoms, 968 k-points): 19 s on 4 vCPUs (AMD EPYC).", "Together these used 6.1 vCPU-minutes."]}}